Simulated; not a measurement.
{"formula": "CsF", "space_group": "Fm-3m", "property": "relaxed structure and ground state", "method": {"name": "r²SCAN", "program": "VASP 6.6.1", "in_general": "The crystal is relaxed with density functional theory in VASP, a plane-wave PAW code, using r²SCAN, a meta-GGA functional, with spin. DFT starts from a learned potential's guess (PET-MAD or PET-OMat) where that lies near the starting structure, and from the starting structure too where the guess goes far. A few collinear magnetic orders are tried wherever a moment survives, and the relaxation keeps the starting symmetry unless such an order lowers it. All this is at 0 K, for perfectly ordered crystals, without zero-point energy, spin–orbit coupling, a Hubbard U or long-range dispersion forces. VASP gives the energies, forces and stresses, and our own optimiser moves the atoms and the cell, with the stress corrected for the finite cutoff."}, "structure": {"cell": {"a": 6.013}, "sites": [["Cs", "4a", 0, 0, 0], ["F", "4b", 0.5, 0.5, 0.5]], "relaxed_in": "r²SCAN", "starting_structure": "a measured one from the Crystallography Open Database", "before_relaxation": {"space_group": "Fm-3m", "cell": {"a": 6.008}, "sites": [["Cs", "4a", 0, 0, 0], ["F", "4b", 0.5, 0.5, 0.5]]}}, "values": {"volume_Å3_per_atom": 27.17, "density_g_per_cm3": 4.64, "formation_energy_eV_per_atom": -2.864, "cohesive_energy_eV_per_atom": 3.63, "band_gap_eV": 6.13, "least_direct_gap_eV": 6.23, "magnetic_order": "none"}, "measured": ["Measured at an unlisted temperature: a = 6.008 Å (Wyckoff, Crystal Structures, volume 1, 1963; COD 9008621). The relaxed volume is 0.2% larger."], "notes_on_the_results": {"notes": ["Relaxed CsF: space group Fm-3m, 2 atoms in the primitive cell, 27.17 Å³ per atom, 4.64 g/cm³", "Neighbours: Cs has 6 F at 3.01 Å [CsF₆ octahedron]. F has 6 Cs at 3.01 Å.", "Formation energy: −2.864 eV per atom, from bcc Cs (space group Im-3m) and F₂ molecules.", "Cohesive energy: 3.63 eV per atom, from free atoms. The elements' own are Cs 0.69, F 0.84.", "Magnetism: no moments survive from a start with parallel spins.", "Band gap (r²SCAN): 6.13 eV, indirect, from X to Γ. The least direct gap is 6.23 eV, at X."]}, "run_times": {"this_calculation": ["VASP, r²SCAN single point, 2 runs (2 atoms): 16 s (7×7×7 k-mesh) and 24 s (5×5×5 k-mesh, spin-polarised, light settings) on 4 vCPUs (AMD EPYC).", "The learned potential PET-OMat, finite-difference Hessian to precondition DFT's relaxation (2 atoms): 9 s on 4 vCPUs (AMD EPYC).", "VASP, r²SCAN relaxation (2 atoms, 5×5×5 k-mesh, 3 steps): 38 s on 4 vCPUs (AMD EPYC).", "VASP, r²SCAN single point with band energies (2 atoms, 6×6×6 k-mesh, bands at 52 k-points): 32 s on 4 vCPUs (AMD EPYC).", "Together these used 7.9 vCPU-minutes."]}}